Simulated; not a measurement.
{"formula": "AgAl2", "space_group": "Pmmn", "property": "orbital make-up of the electronic states", "method": {"name": "r²SCAN, with Löwdin's projections of the states", "program": "our DFT code", "known_error": "In our tests on 61 crystals, our DFT code and VASP agreed within 0.05 eV on a centre and 1 point on a share nine times in ten, but another choice of orbitals often changes a share by 10 to 60% of itself, and typically moves a centre by 0.1 eV, or by 0.3 for an early metal's d and 0.7 for a metal's p."}, "notes": ["Our DFT code projects the states on free atoms' orbitals, made orthogonal by Löwdin's method, and our own script averages over energy, so counts and shares are approximate.", "A shell's centre is the mean energy of the middle 80% of its filled states, over all its element's atoms, and its marks are the means around their 10% and 90% points. Its count includes its share of the bonds, so a formally empty shell has one too.", "Energies are from the Fermi level, and states are counted down to −12 eV, or −17 for Al 3p. A shell may have gaps between its marks, so its centre is a mean and needn't be a level. Weight in a distant band can pull a mark far out, and the centre too.", "Densities of states are of both spins, and are converged to about 5%, except beside narrow peaks and in dips. Those at the Fermi level are averaged over about 0.1 eV, so beside a steep edge they take in its tail."], "caution": "Some of these results are doubtful; see the notes after them.", "structure": {"origin_choice": 2, "cell": {"a": 2.914, "b": 4.005, "c": 8.366}, "sites": [["Ag", "2a", 0.25, 0.25, 0.0931], ["Al", "2a", 0.25, 0.25, 0.4219], ["Al", "2a", 0.25, 0.25, 0.7531]], "relaxed_in": "r²SCAN", "starting_structure": "a calculated one from the Alexandria database"}, "values": {"filled_shells": {"Ag 4d": {"electrons_per_atom": 9.8, "centre_eV": -5.85, "lower_mark_eV": -7.1, "upper_mark_eV": -4.4}, "Al 3p": {"electrons_per_atom": 2.2, "centre_eV": -4.4, "lower_mark_eV": -8.6, "upper_mark_eV": -0.9}}, "states_at_the_fermi_level_per_eV_per_atom": 0.29, "mean_states_per_eV_per_atom_in_ranges_from_the_fermi_level": {"−1.5 to 0 eV": 0.31, "−0.3 to 0 eV": 0.27, "0 to 0.3 eV": 0.33, "0 to 1.5 eV": 0.34}, "shares_at_the_fermi_level_percent": {"Al 3p": 54, "Ag 4d": 6, "the rest": 40}, "states_at_the_fermi_level_per_eV_per_atom_of_its_element": {"Ag 4d": 0.048, "Al 3p": 0.23}}, "ground_state": {"method": "r²SCAN", "program": "our DFT code", "energy_above_hull_meV_per_atom": 16, "magnetic_order": "none"}, "notes_on_the_results": {"notes": ["Within 1.5 eV of the Fermi level the density of states, per eV and atom and averaged over about 0.1 eV, is highest (0.37) at +0.35 eV. Within 1.5 eV of the Fermi level it is lowest (0.27) at −0.30 eV.", "The rest of the states lies in shells that aren't named, such as most elements' outer s, or in no orbital, as between the atoms. At the Fermi level it is so large that the named shells are a poor description. Most metals' empty p shells aren't projected on, so their neighbours' counts and shares take in part of that weight.", "The remaining notes are on the crystal's structure and ground state.", "Another structure of this formula, one from Alexandria in space group P-3m1, lies 13 meV per atom below the crystal."]}, "run_times": {"this_property": ["Our DFT code, r²SCAN single point with density of states (6 atoms, 540 k-points, 2,816-point k-mesh for the density of states): 11 s on 16 vCPUs (AMD EPYC)."]}}